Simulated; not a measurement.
{"formula": "YPdAl3", "space_group": "P2_1/m", "property": "orbital make-up of the electronic states", "method": {"name": "r²SCAN, with Löwdin's projections of the states", "program": "our DFT code", "known_error": "In our tests on 61 crystals, our DFT code and VASP agreed within 0.05 eV on a centre and 1 point on a share nine times in ten, but another choice of orbitals often changes a share by 10 to 60% of itself, and typically moves a centre by 0.1 eV, or by 0.3 for an early metal's d and 0.7 for a metal's p."}, "notes": ["Our DFT code projects the states on free atoms' orbitals, made orthogonal by Löwdin's method, and our own script averages over energy, so counts and shares are approximate.", "A shell's centre is the mean energy of the middle 80% of its filled states, over all its element's atoms, and its marks are the means around their 10% and 90% points. Its count includes its share of the bonds, so a formally empty shell has one too.", "Energies are from the Fermi level, and states are counted down to −12 eV, or −17 for Y 4d and Al 3p. A shell may have gaps between its marks, so its centre is a mean and needn't be a level. Weight in a distant band can pull a mark far out, and the centre too.", "Densities of states are of both spins, and are converged to about 5%, except beside narrow peaks and in dips. Those at the Fermi level are averaged over about 0.1 eV, so beside a steep edge they take in its tail.", "The rest of the states lies in shells that aren't named, such as most elements' outer s, or in no orbital, as between the atoms. Most metals' empty p shells aren't projected on, so their neighbours' counts and shares take in part of that weight.", "The d shell of Y is wide enough to take in part of the neighbours' states, so its weight in the filled states and at the Fermi level can be too high."], "caution": "The crystal's structure or ground state is in some doubt; see the notes after the results.", "values": {"filled_shells": {"Y 4d": {"electrons_per_atom": 2.2, "centre_eV": -1.97, "lower_mark_eV": -5.7, "upper_mark_eV": -0.3}, "Pd 4d": {"electrons_per_atom": 9.3, "centre_eV": -4.34, "lower_mark_eV": -5.6, "upper_mark_eV": -2.6}, "Al 3p": {"electrons_per_atom": 2.2, "centre_eV": -3.25, "lower_mark_eV": -7.1, "upper_mark_eV": -0.7}}, "states_at_the_fermi_level_per_eV_per_atom": 0.37, "mean_states_per_eV_per_atom_in_ranges_from_the_fermi_level": {"−1.5 to 0 eV": 0.48, "−0.3 to 0 eV": 0.39, "0 to 0.3 eV": 0.36, "0 to 1.5 eV": 0.32}, "shares_at_the_fermi_level_percent": {"Al 3p": 42, "Y 4d": 37, "Pd 4d": 8, "the rest": 13}, "states_at_the_fermi_level_per_eV_per_atom_of_its_element": {"Y 4d": 0.68, "Pd 4d": 0.14, "Al 3p": 0.25}}, "structure": {"cell": {"a": 6.768, "b": 4.173, "c": 6.846, "beta": 105.09}, "sites": [["Y", "2e", 0.193, 0.25, 0.1735], ["Pd", "2e", 0.4525, 0.25, 0.7377], ["Al", "2e", 0.076, 0.25, 0.6453], ["Al", "2e", 0.6609, 0.25, 0.4833], ["Al", "2e", 0.6751, 0.25, 0.0986]], "relaxed_in": "r²SCAN", "starting_structure": "a calculated one from the Alexandria database"}, "ground_state": {"method": "r²SCAN", "program": "our DFT code", "energy_above_hull_meV_per_atom": 56, "magnetic_order": "none"}, "notes_on_the_results": {"notes": ["Within 1.5 eV of the Fermi level the density of states, per eV and atom and averaged over about 0.1 eV, is highest (0.58) at −1.25 eV. Within 1.5 eV of the Fermi level it is lowest (0.27) at +1.25 eV.", "The remaining notes are on the crystal's structure and ground state.", "Another structure of this formula, one built by analogy with a form of YNiAl₃, in space group Pnma, lies 13 meV per atom below the crystal."]}, "run_times": {"this_property": ["Our DFT code, r²SCAN single point with density of states (10 atoms, 324 k-points, 1,600-point k-mesh for the density of states): 27 s on 16 vCPUs (AMD EPYC)."]}}